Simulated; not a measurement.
{"formula": "Tl2TiO3", "space_group": "Pnma", "property": "infrared spectrum", "method": {"name": "r²SCAN, from the harmonic vibrations at Γ and the Born charges", "program": "dft", "known_error": "In our tests of r²SCAN on 200 measured infrared and Raman lines of 41 crystals, half of the frequencies were within 1.6% and nine in ten within 7%, soft ones worst, but no intensity was compared with a measurement."}, "notes": ["By symmetry, the optical modes are 12Ag + 6B1g + 12B2g + 6B3g, seen in Raman spectra alone; 11B1u + 5B2u + 11B3u, seen in infrared spectra alone; and 6Au, seen in neither.", "Only a few kinds of bond are examined in naming a mode's motion, so it may also stretch others.", "The lines are at their harmonic, transverse frequencies. Stability away from Γ wasn't calculated. Intensities are areas, averaged over directions and for a mole of the formula as it's written. A relative one has the largest as 100, and is null where symmetry forbids the line. Brackets give the direction of the field that is absorbed. Only the main shares of the kinetic energy are given.", "The values leave out spin–orbit coupling.", "The remaining notes are on the crystal's structure and ground state.", "The gap in r²SCAN is typically 20 to 30% too narrow, by our tests.", "With spin–orbit coupling a gap in r²SCAN is usually too narrow, so it needn't be nearer the real one than the gap without."], "structure": {"cell": {"a": 12.559, "b": 3.793, "c": 9.744}, "sites": [["Tl", "4c", 0.1019, 0.25, 0.1393], ["Tl", "4c", 0.1538, 0.25, 0.7628], ["Ti", "4c", 0.4037, 0.25, 0.9645], ["O", "4c", 0.0546, 0.25, 0.4617], ["O", "4c", 0.3036, 0.25, 0.0937], ["O", "4c", 0.3448, 0.25, 0.7938]], "relaxed_in": "r²SCAN", "starting_structure": "a calculated one from the Materials Project"}, "values": {"infrared_active_lines": 27, "strongest_line_cm-1": 623, "its_intensity_km_per_mol": 1582, "total_intensity_km_per_mol": 6170, "highest_polar_longitudinal_frequency_cm-1": 771, "lines": [{"frequency_cm-1": 21, "symmetry": "Ag", "relative_intensity": null, "raman_active": true, "kinetic_energy": "Tl 90%"}, {"frequency_cm-1": 24, "symmetry": "B3u (∥ a)", "relative_intensity": 0, "raman_active": false, "kinetic_energy": "Tl 92%"}, {"frequency_cm-1": 28, "symmetry": "B2g", "relative_intensity": null, "raman_active": true, "kinetic_energy": "Tl 94%"}, {"frequency_cm-1": 35, "symmetry": "Au", "relative_intensity": null, "raman_active": false, "kinetic_energy": "Tl 84%"}, {"frequency_cm-1": 36, "symmetry": "B1g", "relative_intensity": null, "raman_active": true, "kinetic_energy": "Tl 99%"}, {"frequency_cm-1": 37, "symmetry": "B1u (∥ c)", "relative_intensity": 0, "raman_active": false, "kinetic_energy": "Tl 91%"}, {"frequency_cm-1": 39, "symmetry": "B3g", "relative_intensity": null, "raman_active": true, "kinetic_energy": "Tl 99%"}, {"frequency_cm-1": 39, "symmetry": "Ag", "relative_intensity": null, "raman_active": true, "kinetic_energy": "Tl 96%"}, {"frequency_cm-1": 40, "symmetry": "Au", "relative_intensity": null, "raman_active": false, "kinetic_energy": "Tl 99%"}, {"frequency_cm-1": 47, "symmetry": "B3g", "relative_intensity": null, "raman_active": true, "kinetic_energy": "Tl 100%"}, {"frequency_cm-1": 49, "symmetry": "B2u (∥ b)", "relative_intensity": 0, "raman_active": false, "kinetic_energy": "Tl 99%"}, {"frequency_cm-1": 49, "symmetry": "B1u (∥ c)", "relative_intensity": 0, "raman_active": false, "kinetic_energy": "Tl 92%"}, {"frequency_cm-1": 50, "symmetry": "B1g", "relative_intensity": null, "raman_active": true, "kinetic_energy": "Tl 99%"}, {"frequency_cm-1": 54, "symmetry": "B2g", "relative_intensity": null, "raman_active": true, "kinetic_energy": "Tl 95%"}, {"frequency_cm-1": 55, "symmetry": "Ag", "relative_intensity": null, "raman_active": true, "kinetic_energy": "Tl 95%"}, {"frequency_cm-1": 67, "symmetry": "B3u (∥ a)", "relative_intensity": 0, "raman_active": false, "kinetic_energy": "Tl 98%"}, {"frequency_cm-1": 69, "symmetry": "B2g", "relative_intensity": null, "raman_active": true, "kinetic_energy": "Tl 95%"}, {"frequency_cm-1": 74, "symmetry": "B3u (∥ a)", "relative_intensity": 0, "raman_active": false, "kinetic_energy": "Tl 82%"}, {"frequency_cm-1": 84, "symmetry": "B1u (∥ c)", "relative_intensity": 0, "raman_active": false, "kinetic_energy": "Tl 93%"}, {"frequency_cm-1": 84, "symmetry": "B2g", "relative_intensity": null, "raman_active": true, "kinetic_energy": "Tl 98%"}, {"frequency_cm-1": 91, "symmetry": "Au", "relative_intensity": null, "raman_active": false, "kinetic_energy": "Ti 51%, O 33%, Tl 16%"}, {"frequency_cm-1": 91, "symmetry": "Ag", "relative_intensity": null, "raman_active": true, "kinetic_energy": "O 72%, Ti 15%"}, {"frequency_cm-1": 92, "symmetry": "B2u (∥ b)", "relative_intensity": 4, "raman_active": false, "kinetic_energy": "Ti 50%, O 31%, Tl 19%"}, {"frequency_cm-1": 95, "symmetry": "B1u (∥ c)", "relative_intensity": 3, "raman_active": false, "kinetic_energy": "O 49%, Ti 39%"}, {"frequency_cm-1": 97, "symmetry": "Ag", "relative_intensity": null, "raman_active": true, "kinetic_energy": "Tl 95%"}, {"frequency_cm-1": 111, "symmetry": "B3u (∥ a)", "relative_intensity": 7, "raman_active": false, "kinetic_energy": "O 46%, Ti 39%, Tl 15%"}, {"frequency_cm-1": 120, "symmetry": "B2g", "relative_intensity": null, "raman_active": true, "kinetic_energy": "O 75%, Ti 18%"}, {"frequency_cm-1": 122, "symmetry": "B1u (∥ c)", "relative_intensity": 5, "raman_active": false, "kinetic_energy": "O 43%, Ti 34%, Tl 24%"}, {"frequency_cm-1": 135, "symmetry": "B3u (∥ a)", "relative_intensity": 1, "raman_active": false, "kinetic_energy": "O 41%, Ti 35%, Tl 25%"}, {"frequency_cm-1": 181, "symmetry": "B3g", "relative_intensity": null, "raman_active": true, "kinetic_energy": "Ti 63%, O 35%"}, {"frequency_cm-1": 183, "symmetry": "B1g", "relative_intensity": null, "raman_active": true, "kinetic_energy": "Ti 64%, O 35%"}, {"frequency_cm-1": 202, "symmetry": "B2g", "relative_intensity": null, "raman_active": true, "kinetic_energy": "O 88%"}, {"frequency_cm-1": 202, "symmetry": "B3u (∥ a)", "relative_intensity": 3, "raman_active": false, "kinetic_energy": "O 93%"}, {"frequency_cm-1": 216, "symmetry": "Ag", "relative_intensity": null, "raman_active": true, "kinetic_energy": "O 78%, Ti 16%"}, {"frequency_cm-1": 239, "symmetry": "Ag", "relative_intensity": null, "raman_active": true, "kinetic_energy": "O 69%, Ti 28%"}, {"frequency_cm-1": 241, "symmetry": "Au", "relative_intensity": null, "raman_active": false, "kinetic_energy": "O 99%"}, {"frequency_cm-1": 243, "symmetry": "B2u (∥ b)", "relative_intensity": 0, "raman_active": false, "kinetic_energy": "O 99%"}, {"frequency_cm-1": 246, "symmetry": "B1u (∥ c)", "relative_intensity": 5, "raman_active": false, "kinetic_energy": "O 88%"}, {"frequency_cm-1": 246, "symmetry": "B1g", "relative_intensity": null, "raman_active": true, "kinetic_energy": "O 93%"}, {"frequency_cm-1": 247, "symmetry": "B3g", "relative_intensity": null, "raman_active": true, "kinetic_energy": "O 94%"}, {"frequency_cm-1": 268, "symmetry": "Au", "relative_intensity": null, "raman_active": false, "kinetic_energy": "O 75%, Ti 25%"}, {"frequency_cm-1": 268, "symmetry": "B1g", "relative_intensity": null, "raman_active": true, "kinetic_energy": "O 72%, Ti 28%"}, {"frequency_cm-1": 269, "symmetry": "B3g", "relative_intensity": null, "raman_active": true, "kinetic_energy": "O 71%, Ti 29%"}, {"frequency_cm-1": 270, "symmetry": "B2u (∥ b)", "relative_intensity": 51, "raman_active": false, "kinetic_energy": "O 75%, Ti 25%"}, {"frequency_cm-1": 271, "symmetry": "B2g", "relative_intensity": null, "raman_active": true, "kinetic_energy": "O 61%, Ti 38%"}, {"frequency_cm-1": 284, "symmetry": "Ag", "relative_intensity": null, "raman_active": true, "kinetic_energy": "O 75%, Ti 22%"}, {"frequency_cm-1": 298, "symmetry": "B1u (∥ c)", "relative_intensity": 0, "raman_active": false, "kinetic_energy": "O 96%"}, {"frequency_cm-1": 300, "symmetry": "B2g", "relative_intensity": null, "raman_active": true, "kinetic_energy": "Ti 56%, O 41%"}, {"frequency_cm-1": 324, "symmetry": "B3u (∥ a)", "relative_intensity": 9, "raman_active": false, "kinetic_energy": "O 97%"}, {"frequency_cm-1": 354, "symmetry": "B3u (∥ a)", "relative_intensity": 0, "raman_active": false, "kinetic_energy": "O 83%, Ti 17%"}, {"frequency_cm-1": 375, "symmetry": "B1u (∥ c)", "relative_intensity": 0, "raman_active": false, "kinetic_energy": "O 89%"}, {"frequency_cm-1": 376, "symmetry": "Ag", "relative_intensity": null, "raman_active": true, "kinetic_energy": "Ti 52%, O 48%"}, {"frequency_cm-1": 415, "symmetry": "B2g", "relative_intensity": null, "raman_active": true, "kinetic_energy": "O 78%, Ti 20%"}, {"frequency_cm-1": 457, "symmetry": "B2u (∥ b)", "relative_intensity": 78, "raman_active": false, "kinetic_energy": "O 85%", "motion": "stretches Ti–O"}, {"frequency_cm-1": 457, "symmetry": "Au", "relative_intensity": null, "raman_active": false, "kinetic_energy": "O 85%", "motion": "stretches Ti–O"}, {"frequency_cm-1": 513, "symmetry": "B2g", "relative_intensity": null, "raman_active": true, "kinetic_energy": "O 100%", "motion": "stretches Ti–O"}, {"frequency_cm-1": 513, "symmetry": "Ag", "relative_intensity": null, "raman_active": true, "kinetic_energy": "O 100%", "motion": "stretches Ti–O"}, {"frequency_cm-1": 526, "symmetry": "B3u (∥ a)", "relative_intensity": 52, "raman_active": false, "kinetic_energy": "O 57%, Ti 42%", "motion": "stretches Ti–O"}, {"frequency_cm-1": 557, "symmetry": "B1u (∥ c)", "relative_intensity": 31, "raman_active": false, "kinetic_energy": "O 61%, Ti 39%", "motion": "stretches Ti–O"}, {"frequency_cm-1": 619, "symmetry": "Ag", "relative_intensity": null, "raman_active": true, "kinetic_energy": "O 61%, Ti 39%", "motion": "stretches Ti–O"}, {"frequency_cm-1": 623, "symmetry": "B1u (∥ c)", "relative_intensity": 100, "raman_active": false, "kinetic_energy": "O 68%, Ti 32%", "motion": "stretches Ti–O"}, {"frequency_cm-1": 656, "symmetry": "B1g", "relative_intensity": null, "raman_active": true, "kinetic_energy": "O 98%", "motion": "stretches Ti–O"}, {"frequency_cm-1": 656, "symmetry": "B3g", "relative_intensity": null, "raman_active": true, "kinetic_energy": "O 98%", "motion": "stretches Ti–O"}, {"frequency_cm-1": 673, "symmetry": "B3u (∥ a)", "relative_intensity": 11, "raman_active": false, "kinetic_energy": "O 89%", "motion": "stretches Ti–O"}, {"frequency_cm-1": 678, "symmetry": "B2g", "relative_intensity": null, "raman_active": true, "kinetic_energy": "O 66%, Ti 34%", "motion": "stretches Ti–O"}, {"frequency_cm-1": 718, "symmetry": "B1u (∥ c)", "relative_intensity": 12, "raman_active": false, "kinetic_energy": "O 84%, Ti 16%", "motion": "stretches Ti–O"}, {"frequency_cm-1": 746, "symmetry": "B3u (∥ a)", "relative_intensity": 17, "raman_active": false, "kinetic_energy": "O 70%, Ti 30%", "motion": "stretches Ti–O"}, {"frequency_cm-1": 783, "symmetry": "Ag", "relative_intensity": null, "raman_active": true, "kinetic_energy": "O 81%, Ti 19%", "motion": "stretches Ti–O"}, {"frequency_cm-1": 787, "symmetry": "B2g", "relative_intensity": null, "raman_active": true, "kinetic_energy": "O 80%, Ti 20%", "motion": "stretches Ti–O"}]}, "ground_state": {"method": "r²SCAN", "program": "dft", "energy_above_hull_meV_per_atom": 0, "magnetic_order": "none"}, "notes_on_the_results": {"notes": ["The Born charges, as means over directions and each element's atoms, are 1.79 for Tl, 4.54 for Ti and −2.71 for O. A line's dipole needn't follow from the mean Born charges, since their principal values run from 3.54 to 5.22 for Ti and from −4.32 to −1.18 for O."]}, "run_times": {"this_property": ["r²SCAN DFPT Γ-point phonons, permittivity and Born charges with their ground state (24 atoms, 40 k-points, further k-points of its own for the field's response): 1.9 min on 16 vCPUs (Intel Xeon)."]}}